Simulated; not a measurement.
{"formula": "Cu2ScInO4", "space_group": "P-3m1", "property": "Seebeck coefficient against doping and temperature", "of": {"carriers": "holes"}, "method": {"name": "Boltzmann equation at a constant relaxation time, on r²SCAN's bands with spin–orbit coupling", "program": "The DFT code and BoltzTraP2 26.3.1", "known_error": "In our only tests with gaps over 1 eV in r²SCAN, on three oxides and TiCoSb, whose gaps reach 2.2 eV, it fell short of all 14 measured coefficients, typically by a third. Our checks add no k-points between the lines that a note describes, so a value can occasionally be off by several times what they show, above all where many bands cross near an edge, as in a supercell."}, "notes": ["Each mass is that of one parabolic band with as many holes and the same conductivity or Seebeck coefficient. Those are of the holes alone, and count the undoped crystal's own among them.", "The values without an axis are for grains of all orientations side by side.", "While one sign of carrier conducts, the coefficient depends on how the relaxation time changes with energy, and not on its length. The second set of values has scattering in proportion to the density of states, which in doped crystals missed measurements by more, nearly always falling short, and sometimes had the wrong sign.", "Doping only moves the Fermi level in the static crystal's bands, which is crude at 10²¹ per cm³. Phonon drag and polarons are left out, and whether the crystal can be so doped or so heated isn't calculated.", "The remaining notes are on the crystal's structure and ground state.", "r²SCAN binds monovalent Cu in oxides too weakly against divalent Cu and the metal, by about 0.1 eV for each Cu atom in our test against measurement. So it makes Cu₂O unstable against CuO and Cu, though the real one is stable.", "r²SCAN puts Cu's and Ag's filled d levels too high, so such a compound's gap is typically 0.8 to 1.5 eV too narrow, and can close."], "caution": "Some of these results are doubtful; see the notes after them.", "values": {"net_doping_per_cm3": [1e+18, 1e+19, 1e+20, 1e+21], "seebeck_coefficient_microvolt_per_K": {"300 K": [807, 609, 411, 212], "600 K": [856, 659, 461, 261], "900 K": [102, 656, 481, 281]}, "seebeck_coefficient_with_scattering_by_density_of_states_microvolt_per_K": {"300 K": [808, 609, 411, 219], "600 K": [808, 687, 490, 293], "900 K": [-589, 138, 504, 314]}, "seebeck_coefficient_by_axis_microvolt_per_K": {"a": {"300 K": [813, 615, 416, 218], "600 K": [861, 664, 465, 265], "900 K": [134, 661, 484, 284]}, "c": {"300 K": [759, 560, 362, 161], "600 K": [795, 600, 402, 200], "900 K": [-210, 572, 427, 228]}}, "conductivity_over_relaxation_time_1e18_per_ohm_m_s": {"300 K": [0.01, 0.1, 1.0, 10], "600 K": [0.01, 0.1, 1.0, 10], "900 K": [0.025, 0.1, 0.99, 9.8]}, "conductivity_over_relaxation_time_by_axis_1e18_per_ohm_m_s": {"a": {"300 K": [0.014, 0.14, 1.4, 14], "600 K": [0.014, 0.14, 1.4, 14], "900 K": [0.034, 0.14, 1.4, 14]}, "c": {"300 K": [0.0033, 0.033, 0.33, 2.9], "600 K": [0.0021, 0.021, 0.21, 1.9], "900 K": [0.0069, 0.017, 0.16, 1.5]}}, "undoped_seebeck_coefficient_microvolt_per_K": {"600 K": -524, "900 K": -333}, "undoped_seebeck_coefficient_with_scattering_by_density_of_states_microvolt_per_K": {"600 K": -832, "900 K": -553}, "undoped_seebeck_coefficient_by_axis_microvolt_per_K": {"a": {"600 K": -495, "900 K": -318}, "c": {"600 K": -689, "900 K": -443}}, "undoped_conductivity_over_relaxation_time_1e18_per_ohm_m_s": {"600 K": 0.00069, "900 K": 0.032}, "undoped_conductivity_over_relaxation_time_by_axis_1e18_per_ohm_m_s": {"a": {"600 K": 0.00088, "900 K": 0.043}, "c": {"600 K": 0.00031, "900 K": 0.012}}, "undoped_carriers_of_each_sign_per_cm3": {"600 K": 1.2e+16, "900 K": 5.9e+17}, "fermi_level_below_the_valence_band_top_eV": {"300 K": [-0.18, -0.12, -0.06, 0.0], "600 K": [-0.41, -0.29, -0.17, -0.04], "900 K": [-0.63, -0.47, -0.29, -0.1]}, "conductivity_mass_in_electron_masses": {"300 K": [2.8, 2.8, 2.8, 2.8], "600 K": [2.8, 2.8, 2.8, 2.8], "900 K": [2.9, 2.9, 2.9, 2.9]}, "seebeck_mass_in_electron_masses": {"300 K": [11, 11, 11, 11], "600 K": [8.4, 8.4, 8.3, 8.0], "900 K": [6.6, 6.6, 6.5, 6.3]}, "highest_power_factor_over_relaxation_time_1e10_W_per_m_K2_s": {"300 K": 46, "600 K": 69, "900 K": 78}, "doping_at_that_power_factor_per_cm3": {"300 K": 1e+21, "600 K": 1e+21, "900 K": 1e+21}, "seebeck_coefficient_at_that_power_factor_microvolt_per_K": {"300 K": 212, "600 K": 261, "900 K": 281}, "gap_of_these_bands_eV": 1.05}, "structure": {"cell": {"a": 3.26, "c": 11.46}, "sites": [["Cu", "2d", "1/3", "2/3", 0.2455], ["Sc", "1a", 0, 0, 0], ["In", "1b", 0, 0, 0.5], ["O", "2d", "1/3", "2/3", 0.0871], ["O", "2d", "1/3", "2/3", 0.4056]], "relaxed_in": "r²SCAN", "starting_structure": "a calculated one from the Open Quantum Materials Database"}, "ground_state": {"method": "r²SCAN", "program": "dft", "energy_above_hull_meV_per_atom": 19, "magnetic_order": "none"}, "notes_on_the_results": {"notes": ["The undoped crystal's own electrons and holes change the coefficient by 10 μV/K or more up to 10¹⁹ per cm³ at 900 K, and the second set's often at heavier doping and lower temperature too. Those values hang on the gap, and on giving electrons and holes the same relaxation time. r²SCAN usually makes a gap too narrow. HSE06 gives these bands a gap of 2.10 eV.", "The bands have a gap of 1.05 eV, against a gap of 1.05 eV without spin–orbit coupling.", "Within 0.3 eV of their top, the valence bands have maxima at H (2 valleys, shared by 2 bands). Valleys with a barrier of under 15 meV between them count as one. Where two bands cross, the interpolation can make the crossing look like a valley.", "The sums count the calculated bands' states within 1.2 eV of the band edges, with BoltzTraP2's limit on the Fermi function's argument (fd._FD_XMAX) set to 60. For the second set, our script finds the mean squared velocity at each energy in bins of 0.005 meV, on up to eight randomly shifted k-meshes.", "BoltzTraP2 interpolated the bands from 990 k-points that symmetry leaves distinct, and misses further points near the edges by about 1 meV. The crystal's lattice planes lie up to 11.5 Å apart, so each k-point near a band edge was put on a line of 16 across the zone, at right angles to those planes. As a check, the sums were repeated with lines of half as many, and with a Fourier series that is smoother from one line to the next, each time with other random shifts. That changes the given tables of Seebeck coefficients and conductivities by 2% or less, with a coefficient's size taken as at least 86 μV/K and at most 500.", "The undoped values hang on the gap, and the coefficient above all on the assumption that electrons and holes have the same relaxation time. At 600 K they hold only for a perfect crystal, since a real one's defects can outnumber so few carriers. At 300 K so few carriers cross the gap that they aren't given.", "The highest power factor is sought among the dopings of 10¹⁷ to 10²¹ per cm³ that give the coefficient the carriers' own sign, and leave the Fermi level within 0.5 eV of the gap. At 300, 600 and 900 K it is still rising at one of those limits."]}, "run_times": {"this_property": ["r²SCAN+SOC single point with band energies, 3 runs (8 atoms, 98 k-points): from 7 s (bands at 58 k-points) to 18 s (bands at 158 k-points) on 16 vCPUs (AMD EPYC), summing to 33 s.", "r²SCAN+SOC single point with band energies, 4 runs (8 atoms, 98 k-points): from 42 s to 3.1 min (both of those: bands at 191 k-points) on 4 vCPUs (Intel Xeon), summing to 7.5 min.", "BoltzTraP2, band interpolation and Boltzmann transport, 3 runs (8 atoms, 9 bands): from 30 s (502 irreducible k-points) to 60 s (990 irreducible k-points) on 4 vCPUs (AMD EPYC), summing to 2.3 min.", "BoltzTraP2, band interpolation and search for valleys (8 atoms, 9 bands, 230 irreducible k-points): 5 s on 4 vCPUs (Intel Xeon).", "Together these used 49 vCPU-minutes."]}}